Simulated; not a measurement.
{"formula": "ZrO2", "space_group": "Pca2_1", "property": "point defect", "of": {"defect": "C on Zr's site"}, "method": {"name": "r²SCAN supercell at one k-point, searched from several starting structures in PBEsol, relaxed in VASP, given its energies by single points in our DFT code, corrected for its size, and set against HSE06's band edges, with VASP's changes of energy in a larger supercell of 192 atoms", "program": "VASP 6.6.1 for the supercells' structures, with our DFT code for their energies, our DFT code for the band edges and the permittivity, and pydefect 0.10.1 for the correction", "known_error": "This sort of defect wasn't checked systematically, but donors' levels deeper than 0.1 eV were 0.4 eV from measured ones on average, and anion vacancies' 0.6 eV, and localised holes were up to 0.8 eV too deep; formation energies were 0.5 eV off for Schottky and Frenkel pairs, nearly all in halides, and a like calculation of neutral oxygen vacancies was 0.8 eV off; those tests had no larger supercell. All those tests but the oxygen vacancies' had VASP's energies for the supercells, and not our DFT code's. The cells weren't relaxed again in our DFT code, which would usually change the energies only slightly. A capture's relaxation and emission peak are more sensitive to that."}, "notes": ["Charges from +4 to −2 were calculated, in a supercell of 96 atoms whose images lie 10.6 Å apart. There, at one mean-value k-point, away from Γ, VASP relaxed 73 defect structures with PBEsol, and then, with r²SCAN, the best at each charge that the defect held. A relaxation stops, often at its first step in the second functional, once it is predicted to gain under 4 meV more in the first or 8 meV in the second, and that gain is counted. One that runs out of steps may have up to 50 meV left. The size correction (after Kumagai and Oba) uses a static permittivity of 22 to 28 by axis.", "The remaining notes are on the crystal's structure and ground state.", "The gap in r²SCAN is typically 20 to 30% too narrow, by our tests."], "structure": {"cell": {"a": 5.287, "b": 5.073, "c": 5.098}, "sites": [["Zr", "4a", 0.0306, 0.2336, 0], ["O", "4a", 0.1342, 0.4323, 0.3582], ["O", "4a", 0.2294, 0.9637, 0.7512]], "relaxed_in": "r²SCAN", "starting_structure": "a calculated one from the Materials Project"}, "values": {"host_band_gap_eV": 5.5, "stable_charges": [4, 3, 1, 0, -2], "further_charges_may_be_stable": true, "transition_levels": [{"charges": "+4/+3", "above_valence_band_eV": 0.66, "below_conduction_band_eV": 4.84}, {"charges": "+3/+1", "above_valence_band_eV": 0.81, "below_conduction_band_eV": 4.69}, {"charges": "+1/0", "above_valence_band_eV": 0.93, "below_conduction_band_eV": 4.57, "kind": "hole localised at the defect"}, {"charges": "0/-2", "above_valence_band_eV": 4.12, "below_conduction_band_eV": 1.38}], "formation_energy_with_fermi_level_at_valence_band_top_eV": {"+4": -1.23, "+3": -0.57, "+2": 0.24, "+1": 1.05, "0": 1.98, "-1": 6.71, "-2": 10.21}, "formation_energy_with_fermi_level_in_mid_gap_eV": 1.98, "growth_for_these_energies": {"favours_the_defect": "most", "chemical_potentials_from_elements_at_0_K_eV": {"C": -1.89, "Zr": -8.98}, "in_equilibrium_with": ["solid CO₂ from the Materials Project"]}, "unpaired_electrons": {"+4": 0, "+3": 1, "+1": 1, "0": 0, "-2": 0}, "capture_of_a_carrier": {"charge_before": 1, "captures": "electron", "zero_phonon_line_eV": 4.57, "relaxation_energy_eV": 1.14, "mean_phonon_energy_meV": 60, "huang_rhys_factor": 19.1, "classical_barrier_to_nonradiative_capture_eV": 2.57, "emission_peak_if_radiative_eV": 3.43, "emission_width_at_300_K_eV": 0.68}}, "ground_state": {"method": "r²SCAN", "program": "our DFT code", "energy_above_hull_meV_per_atom": 17, "magnetic_order": "none"}, "notes_on_the_results": {"notes": ["Aligned by the mean electrostatic potential, HSE06's valence-band top lies 0.73 eV below r²SCAN's, and its conduction-band bottom 0.38 eV above r²SCAN's, whose gap is 4.39 eV with the supercell's settings. Unless it is said below, a deep level stays put while those edges move, so its depth changes by that edge's shift.", "The formation energies and levels are from single points in our DFT code with r²SCAN, at the same k-point, on the structures that VASP relaxed: the perfect cell's and the defect's at charges of +4, +3, +2, +1, 0, −1 and −2, and also as the trapped hole distorts it. The elements' energies are our DFT code's too, as the chemical potentials are. The structures, the spins, the orbitals that decide which states count, the changes in the larger supercell and the relaxation that follows a capture are VASP's. So are r²SCAN's own gap and band edges above, and the energy by which the perfect crystal traps a carrier, which therefore compares only roughly with the energies here.", "With r²SCAN, VASP also relaxed the states that are stable or nearly so in a larger supercell, of 192 atoms whose images lie 14.4 Å apart, and corrected them likewise. That changed their energies by +0.33 eV at +4, +0.16 eV at +3, +0.04 eV at +2, +0.03 eV at +1, +0.01 eV at +1 with the hole trapped, −0.01 eV at 0, −0.03 eV at −1 and +0.09 eV at −2. The results include those changes, while the structures, the relaxation that follows a capture and any other state's energy are the first cell's. Counting from the valence-band top, the first cell alone gave (+4/+3) at 0.83 eV; (+3/+1) at 0.88 eV; (+1/0) at 0.95 eV; (0/−2) at 4.06 eV. A still larger cell might move (+4/+3) by up to as much again, either way.", "The level (+3/+1) takes more than one electron at once, but there the charge +2 lies 0.00 eV higher, so near that a negative U isn't shown. At the level (+1/0) the hole is localised on a single O (one with 3 Zr neighbours). Its energy is taken from the orbital that it empties, in the distorted cell with that orbital filled, since r²SCAN would spread it out, and moves with the valence-band top from r²SCAN to HSE06. The level (0/−2) takes more than one electron at once (negative U), and there the charge −1 lies 0.62 eV higher.", "At a charge of 0, it has 3 O at 1.27 to 1.31 Å, where Zr had 7 O at 2.04 to 2.27 Å (of which 4 O are now 3.03 to 3.50 Å away), and lies 1.3 Å off the site. At a charge of −2, it has 2 O at 1.29 to 1.32 Å, where Zr had 7 O at 2.04 to 2.27 Å (of which 5 O are now 2.70 to 3.72 Å away), and lies 1.6 Å off the site, and one O atom has moved 1.0 Å away from the defect's site. At a charge of +3, with one unpaired electron and 59% of the atoms' spin on one O, it has 3 O at 1.27 to 1.31 Å, where Zr had 7 O at 2.04 to 2.27 Å (of which 4 O are now 2.71 to 3.50 Å away), and lies 1.3 Å off the site, and one O atom has moved 1.3 Å off its site, and two O have formed a bond of 1.36 Å. At a charge of +4, it has 3 O at 1.26 to 1.33 Å, where Zr had 7 O at 2.04 to 2.27 Å (of which 4 O are now 3.04 to 4.07 Å away), and lies 1.2 Å off the site, and 2 O atoms have moved 0.9 to 1.1 Å away from the defect's site, and two O have formed a bond of 1.48 Å. At a charge of +1 the defect has the localised hole. 64% of its orbital is on one O, with 18% on another O nearby. The first O's 3 bonds to Zr, of 2.06 to 2.15 Å, lengthen by between 0.04 and 0.17 Å.", "At a charge of +1 the defect can capture an electron from the conduction-band bottom, which frees 4.57 eV. The atoms then move, by 2.4 amu^½ Å in mass-weighted distance, and give 1.14 eV to phonons, so the emission peaks at 3.43 eV. Of that relaxation, 0.27 eV is the correction for the cell's size, mostly for the ions' polarisation beyond it. The motion and its forces are only those within the cell. By the forces that set off that motion, the phonons' mean energy is 60 meV, and so the Huang–Rhys factor is 19. That makes the band 0.62 eV wide at half its height in the cold, and 0.68 eV at 300 K. The two states' parabolas cross 2.6 eV up, which is the classical barrier to capture without light. Any error in HSE06's gap passes into these energies. Stiff modes rule the phonons' mean energy, so the Huang–Rhys factor is a lower bound. The electron is taken from its band's edge, though by this method it first traps itself in this crystal, by perhaps 0.28 eV, which would lower the zero-phonon line by as much. In our tests in GaN, this method's emission peaks were 0.15 to 0.9 eV too low.", "By this method a hole also traps itself in the perfect crystal, by 0.52 eV, so no more than the rest of its depth binds it to the defect.", "O₂ is taken as no richer than at 1000 K and 1 bar, and all else is at 0 K. With the Fermi level less than 0.31 eV above the valence-band top, or less than 0.39 eV below the conduction-band bottom, its energy is below zero, so it would form until it had pushed the Fermi level back.", "The level (+4/+3) lies inside r²SCAN's own valence band, and would leave the gap if it moved with that edge to HSE06's. By this method, but for the move of the valence-band top to HSE06's, the last hole at a charge of +4 and +3 is bound hardly more deeply, if at all, than one that traps itself in the perfect crystal, which gains 0.52 eV with its self-interaction avoided. So it may belong or pass to the host, and those charges may not be stable. An electron that might trap itself beside it wasn't sought. This C has no valence electron left to give once the defect's charge is 0, so at +4 the further holes are on the host's atoms. Only the nearest neighbours are listed, so longer bonds may be left out. HSE06 often makes so wide a gap too narrow, by a few tenths of an eV or, in the widest, by over 2 eV, so levels may lie further from one edge or both than is given, and one just inside the true gap may be missed. The edges' error also passes into the formation energies of charged states, and of those with a shallow or localised carrier.", "The remaining notes are on the crystal's structure and ground state.", "The crystal lies 17 meV per atom above another structure of this formula, a measured one (COD 2300296) in space group P2_1/c."]}, "run_times": {"this_property": ["Our DFT code, r²SCAN single point, 10 runs: from 4 s (12 atoms, 72 k-points) to 2.2 min (96 atoms, 1 k-point, spin-polarised, charged cell) on 4 vCPUs, summing to 11 min.", "Our DFT code, HSE06 single point with band energies (12 atoms, 36 k-points, bands at 8 k-points): 55 s on 16 vCPUs (Intel Xeon).", "Our DFT code, r²SCAN single point with band energies, 2 runs (12 atoms, 128 k-points): 6 s (bands at 4 k-points) and 25 s (bands at 18 k-points) on 4 vCPUs.", "Our DFT code, r²SCAN DFPT Γ-point phonons, permittivity and Born charges with their ground state (12 atoms, 72 k-points, further k-points of its own for the field's response): 13 s on 16 vCPUs (AMD EPYC).", "pydefect, finite-size charge corrections, 92 runs: 2 to 6 s each on 4 vCPUs, summing to 3.8 min.", "Its runs, timed or not, include those on the perfect crystal, and any on an element, but not those behind its hull of competing phases."]}}